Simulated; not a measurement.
{"formula": "GdMgCu", "space_group": "P-62m", "property": "relaxed structure and formation energy", "method": {"name": "r²SCAN", "program": "dft", "known_error": "On alloys and other crystals with few anions or none in our tests, it missed measured formation enthalpies by 0.05 eV per atom and volumes by 1.5% on average. Its competing phases and elements may have used any of our builds. Put on one zero, their energies agreed within 0.13 meV per atom in nine of ten, but about one magnetic run in fifty ended in another state."}, "notes": ["A learned potential took the relaxation's first steps, and DFT finished it. No distortion of lower symmetry was looked for, except any that an order of spins or orbitals brings, so the crystal may be unstable against one.", "The hull is built from a list of measured and predicted phases of these elements, in the same method. Most of those were relaxed by a learned potential and then loosely by DFT, which in a few left the potential's cell as it was.", "In our tests the cohesive energies of 22 transition metals missed by 0.4 eV per atom on average, and a compound carries its elements' errors in proportion.", "The states at the Fermi level are averaged over about 0.1 eV.", "A label such as Cu1 counts that element's sites, in the structure's order.", "The formation energy is relative to ferromagnetic hcp Gd, hcp Mg and fcc Cu.", "Our list of phases has no other structure of this formula, so none was compared.", "r²SCAN can choose the wrong magnetic order in a metal."], "structure": {"cell": {"a": 7.402, "c": 4.114}, "sites": [["Gd", "3f", 0.4101, 0, 0], ["Mg", "3g", 0.7579, 0, 0.5], ["Cu", "1a", 0, 0, 0], ["Cu", "2d", "1/3", "2/3", 0.5]], "relaxed_in": "r²SCAN", "before_relaxation": {"source": "a calculated one from the Open Quantum Materials Database", "space_group": "P-62m", "cell": {"a": 7.465, "c": 4.025}, "sites": [["Gd", "3f", 0.4144, 0, 0], ["Mg", "3g", 0.7589, 0, 0.5], ["Cu", "1a", 0, 0, 0], ["Cu", "2d", "1/3", "2/3", 0.5]]}}, "values": {"formation_energy_eV_per_atom": -0.169, "energy_above_hull_meV_per_atom": 4, "cohesive_energy_eV_per_atom": 3.38, "band_gap_eV": 0.0, "states_at_fermi_level_per_eV_per_atom": 0.75, "unenhanced_sommerfeld_coefficient_mJ_per_K2_per_mol_of_atoms": 1.77, "density_g_per_cm3": 6.25, "volume_Å3_per_atom": 21.69, "magnetic_order": "ferromagnetic", "kind_of_order_is_decided_in_this_method": true, "net_moment_μB_per_formula_unit": 8.01, "dimensions_of_bonding": 3, "is_polar": false, "nearest_neighbours_Å": {"Mg–Cu": 2.73, "Gd–Cu": 3.04}, "neighbours": {"Gd": "5 Cu at 3.04 Å and 6 Mg (2 at 3.30 and 4 at 3.35 Å)", "Mg": "4 Cu (2 at 2.73 and 2 at 2.87 Å), 2 Mg at 3.10 Å and 6 Gd (2 at 3.30 and 4 at 3.35 Å)", "Cu1": "6 Mg at 2.73 Å and 3 Gd at 3.04 Å", "Cu2": "3 Mg at 2.87 Å and 6 Gd at 3.04 Å"}, "shortest_distances_of_other_pairs_Å": {"Gd–Gd": 3.88}, "lowest_mixture_of_other_formulas": [{"formula": "Gd2MgCu2", "space_group": "P4/mbm", "share_of_atoms": 0.625, "formation_energy_eV_per_atom": -0.189, "structure_is_by_analogy": true}, {"formula": "GdMg3", "space_group": "Pm-3m", "share_of_atoms": 0.25, "formation_energy_eV_per_atom": -0.118, "structure_is_by_analogy": true}, {"formula": "GdMgCu4", "space_group": "F-43m", "share_of_atoms": 0.125, "formation_energy_eV_per_atom": -0.198, "structure_is_by_analogy": true}], "energy_above_that_mixture_meV_per_atom": 4}, "measured": ["Measured: saturation moment per atom 2.433 μB (powder, 3 K, vibrating-sample magnetometry at 80 kOe)."], "notes_on_the_results": {"notes": ["The GdMg₃ in the mixture lies 18 meV per atom below a measured form, which is in space group Fm-3m (COD 1523327).", "The relaxed crystal is itself among the listed phases, one built by analogy with a form of YMgCu."]}, "run_times": {"relaxation_and_ground_state": ["The learned potential PET-OMat, first guess at the structure, which DFT may not use (9 atoms): 10 s on 4 vCPUs (AMD EPYC).", "r²SCAN single point, 7 runs (9 atoms, spin-polarised): from 24 s (54 k-points) to 2.3 min (576 k-points) on 4 vCPUs (Intel Xeon), summing to 8.9 min.", "r²SCAN single point, 8 runs (spin-polarised): from 13 s (18 atoms, 135 k-points, light settings) to 2.9 min (18 atoms, 288 k-points) on 16 vCPUs, summing to 9.8 min.", "r²SCAN relaxation, 3 runs (spin-polarised): from 23 s (9 atoms, 225 k-points, 5 steps) to 4.8 min (18 atoms, 288 k-points, 4 steps) on 16 vCPUs (Intel Xeon), summing to 8.0 min.", "r²SCAN single point with band energies (9 atoms, 576 k-points, bands at 120 k-points, spin-polarised): 49 s on 16 vCPUs (Intel Xeon).", "Together these used 5.6 vCPU-hours."]}}